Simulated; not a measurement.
{"formula": "DySBr", "space_group": "Pmmn", "property": "large polarons", "method": {"name": "r²SCAN+rVV10, by Fröhlich's model and Feynman's solution of it, from the band masses, the Born charges and the vibrations at Γ, with the response to a field in r²SCAN", "program": "our DFT code", "known_error": "In our tests on six simple semiconductors and halides, the electrons' coupling lay within 20% of the value that follows from measurements in five (listed by Devreese, arXiv:cond-mat/0004497) and was half of it in CuCl (whose measured phonon we took from memory), and holes, edges of d or f bands and compounds of Pb, Bi or Po weren't tested; none of those tests used our PAW files with 4f in the core."}, "notes": ["Spin–orbit coupling is left out. Where an edge is made of the levels of Br, other than s levels, it can change that carrier's mass severalfold, and the other values change with the mass.", "With 4f held in the core, the band edges are those of the other electrons, and the real crystal may have a 4f level between them.", "Masses are in electron masses, at the polar phonons' energy from each band edge, and α is the Fröhlich coupling. The model leaves out short-range forces, which can trap a carrier whatever its α.", "Here k is in the reciprocal vectors of the cell that is given.", "The remaining notes are on the crystal's structure and ground state.", "Dy is calculated as trivalent, with its 4f electrons held in the core, so their moment and levels are left out. Its PAW file is pslibrary's, regenerated with an added f projector that was set by agreement with VASP.", "The gap in r²SCAN+rVV10 is usually too narrow, but the 4f levels that are left out, above all Pr's and Tb's, can really lie inside a wide gap, and make the real one narrower still."], "values": {"electron_frohlich_coupling": 2.4, "electron_polaron_binding_meV": 71, "electron_polaron_mass_m_e": 1.1, "hole_frohlich_coupling": 2.26, "hole_polaron_binding_meV": 67, "hole_polaron_mass_m_e": 0.96, "mean_longitudinal_polar_phonon_meV": 29}, "structure": {"origin_choice": 2, "cell": {"a": 4.049, "b": 5.351, "c": 7.995}, "sites": [["Dy", "2a", 0.25, 0.25, 0.1414], ["S", "2b", 0.25, 0.75, 0.0886], ["Br", "2b", 0.25, 0.75, 0.6163]], "relaxed_in": "r²SCAN+rVV10", "starting_structure": "a calculated one from the Materials Project"}, "ground_state": {"method": "r²SCAN+rVV10", "program": "our DFT code", "energy_above_hull_meV_per_atom": 0, "magnetic_order_without_4f_moments": "none"}, "notes_on_the_results": {"notes": ["ε∞ is 4.39 and ε₀ is 10.0, and 1/ε∞ − 1/ε₀, as a mean over directions, is 0.124. The longitudinal polar modes that screen most lie between 17 and 41 meV.", "Electrons, at Γ: the conductivity mass is 0.66, and α uses ⟨√m⟩² = 0.72. Summed over the polar modes, α is 2.40, and with a mean phonon of 29 meV the length √(ħ/2mω) is 13.6 Å. The polaron is bound by 70.7 meV, and its mass is 1.1. With the band's anisotropy, the coupling is taken to add to the polaron's mass as α = 2.66 would in a round band. By direction and band, the masses run from about 0.39 to 1.6 or more, so one mass stands for them only roughly. Another valley at a point near k = (0.42, 0.1, 0.04), 0.11 eV further from the gap, is left out.", "Holes, at Γ: the conductivity mass is 0.46, and α uses ⟨√m⟩² = 0.71. Summed over the polar modes, α is 2.26, and with a mean phonon of 29 meV the length √(ħ/2mω) is 13.7 Å. The polaron is bound by 66.8 meV, and its mass is 0.96. With the band's anisotropy, the coupling is taken to add to the polaron's mass as α = 3.40 would in a round band. By direction and band, the masses run from about 0.18 to 8.6 or more, so one mass stands for them only roughly."]}, "run_times": {"this_property": ["Our DFT code, r²SCAN+rVV10 finite-difference Γ-point phonons with their ground state (6 atoms, 48 k-points): 93 s on 16 vCPUs (AMD EPYC).", "Our DFT code, r²SCAN DFPT permittivity and Born charges with their ground state (6 atoms, 48 k-points, 192-point k-mesh for the field's response in a reduced basis, 576-point k-mesh for the sum of the electric susceptibility): 88 s on 4 vCPUs (AMD EPYC).", "Our DFT code, r²SCAN+rVV10 single point with band energies, 4 runs (6 atoms, 48 k-points): from 8 s (bands at 10 k-points) to 12 s (bands at 56 k-points) on 4 vCPUs (AMD EPYC), summing to 37 s.", "Together these used 33 vCPU-minutes."]}}